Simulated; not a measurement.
{"formula": "Ti5Ge3", "space_group": "P6_3/mcm", "property": "core-level shift in X-ray photoemission", "of": {"line": "Ge 3d", "reference": "germanium, in space group 227"}, "method": {"name": "r²SCAN without spin–orbit coupling, with a core electron lifted to the Fermi level on one atom in a supercell of 96 atoms, and the valence electrons relaxed (ΔSCF). Our own script subtracts the reference crystal's result", "program": "VASP 6.6.1, with our DFT code and pydefect 0.10.1 for a charged supercell's images", "known_error": "In our tests on 43 lines of metals it missed the measured shifts by 0.3 eV on average, and Pd's and Pt's in intermetallics were about 0.6 too high."}, "notes": ["The reference is counted from its valence band's top, so the shift is higher than it would be from its Fermi level, by up to its gap. The reference's hole is corrected for its periodic images, and that is subtracted with it.", "A positive shift is a higher binding energy than the reference's. The initial-state part is from the level's depth in the ground state, and the screening part is positive where the hole is screened less well than in the reference. Satellites, vibrations and surfaces are left out.", "The level's depth is from the crystal's own cell, and the screening part from two runs of the supercell with the same settings, with the hole and without. There the hole's atom is a species of its own, and the others may have softer PAW files.", "The reference was calculated at its measured structure."], "structure": {"cell": {"a": 7.55, "c": 5.194}, "sites": [["Ti", "4d", "1/3", "2/3", 0], ["Ti", "6g", 0.251, 0, 0.25], ["Ge", "6g", 0.6109, 0, 0.25]], "relaxed_in": "r²SCAN", "starting_structure": "a measured one from the Crystallography Open Database"}, "values": {"binding_energy_from_the_fermi_level_eV": 28.24, "binding_energy_shift_eV": -1.12, "initial_state_part_eV": -0.89, "screening_part_eV": -0.23, "counted_from": "the Fermi level", "reference_counted_from": "the valence band's top"}, "ground_state": {"method": "r²SCAN", "program": "our DFT code", "energy_above_hull_meV_per_atom": 0, "magnetic_order": "none"}, "run_times": {"this_property": ["Our DFT code, r²SCAN DFPT permittivity and Born charges with their ground state (2 atoms, 9×9×9 k-mesh, 9×9×9 k-mesh for the density and further k-points of its own for the field's response): 6 s on 4 vCPUs (AMD EPYC).", "pydefect, image-charge correction: 3 s on 4 vCPUs (AMD EPYC).", "Its runs, timed or not, include those on its reference."]}}